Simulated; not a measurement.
{"formula": "CaCuScSeS2", "space_group": "Cmcm", "property": "relaxed structure and formation energy", "method": {"name": "r²SCAN", "program": "dft", "known_error": "On compounds other than oxides and halides in our tests, it missed measured formation enthalpies by 0.06 eV per atom and volumes by 1.6% on average. Its competing phases and elements may have used any of our builds. Put on one zero, their energies agreed within 0.13 meV per atom in nine of ten, but about one magnetic run in fifty ended in another state."}, "notes": ["A learned potential took the relaxation's first steps, and DFT finished it. No distortion of lower symmetry was looked for, except any that an order of spins or orbitals brings, so the crystal may be unstable against one.", "The hull is built from a list of measured and predicted phases of these elements, in the same method. Most of those were relaxed by a learned potential and then loosely by DFT, which in a few left the potential's cell as it was.", "In our tests the cohesive energies of 22 transition metals missed by 0.4 eV per atom on average, and a compound carries its elements' errors in proportion.", "Our list of phases has no other structure of this formula, so none was compared.", "r²SCAN puts Cu's and Ag's filled d levels too high, so such a compound's gap is typically 0.6 to 1.1 eV too narrow, and can close."], "caution": "Some of these results are doubtful; see the notes after them.", "values": {"formation_energy_eV_per_atom": -1.737, "energy_above_hull_meV_per_atom": 33, "cohesive_energy_eV_per_atom": 4.81, "band_gap_eV": 1.03, "gap_is_direct": false, "least_direct_gap_eV": 1.09, "density_g_per_cm3": 4.0, "volume_Å3_per_atom": 20.17, "magnetic_order": "none", "dimensions_of_bonding": 3, "is_polar": false, "nearest_neighbours_Å": {"Cu–S": 2.27, "Cu–Se": 2.42, "Sc–S": 2.61, "Ca–S": 2.93}, "neighbours": {"Ca": "6 S (4 at 2.93 and 2 at 3.64 Å), 2 Se at 2.93 Å and 2 Cu at 3.23 Å", "Cu": "2 S at 2.27 Å, 2 Se at 2.42 Å and 4 Sc at 3.16 Å [CuS₂Se₂ tetrahedron, angles 103 to 112°]", "Sc": "4 S at 2.61 Å, 2 Se at 2.78 Å and 4 Cu at 3.16 Å [ScS₄Se₂ octahedron]", "Se": "2 Cu at 2.42 Å (103° apart), 2 Sc at 2.78 Å and 2 Ca at 2.93 Å", "S": "1 Cu at 2.27 Å, 2 Sc at 2.61 Å and 3 Ca (2 at 2.93 and 1 at 3.64 Å)"}, "shortest_distances_of_other_pairs_Å": {"Ca–Ca": 3.78, "Cu–Cu": 3.78, "Sc–Sc": 3.78, "Ca–Sc": 3.88}, "lowest_mixture_of_other_formulas": [{"formula": "CuScS2", "space_group": "P3m1", "share_of_atoms": 0.667, "formation_energy_eV_per_atom": -1.493, "structure_is_from": "the Materials Project"}, {"formula": "CaSe", "space_group": "Fm-3m", "share_of_atoms": 0.333, "formation_energy_eV_per_atom": -2.324, "structure_is_from": "the Materials Project"}], "energy_above_that_mixture_meV_per_atom": 33}, "structure": {"cell": {"a": 3.777, "b": 12.76, "c": 10.043}, "sites": [["Ca", "4c", 0, 0.2313, 0.25], ["Cu", "4c", 0, 0.5256, 0.25], ["Sc", "4a", 0, 0, 0], ["Se", "4c", 0, 0.9073, 0.25], ["S", "8f", 0, 0.3691, 0.5677]], "relaxed_in": "r²SCAN", "before_relaxation": {"source": "a calculated one from the Open Quantum Materials Database", "space_group": "Cmcm", "cell": {"a": 3.78, "b": 12.82, "c": 10.059}, "sites": [["Ca", "4c", 0, 0.2287, 0.25], ["Cu", "4c", 0, 0.5245, 0.25], ["Sc", "4a", 0, 0, 0], ["Se", "4c", 0, 0.9051, 0.25], ["S", "8f", 0, 0.3693, 0.5671]]}}, "notes_on_the_results": {"notes": ["In a separate calculation of its elastic constants at 0 K, a strain lowered the structure's energy, so it came out mechanically unstable. These values are for it undistorted.", "Through its 2 Se and 6 S, Ca shares faces with 2 Ca, edges with 4 Ca, 3 Cu and 6 Sc, and corners with 4 Cu and 4 Sc. Through its 2 Se and 2 S, Cu shares edges with 3 Ca and 4 Sc, and corners with 4 Ca and 2 Cu (Cu–Se–Cu 103°). Through its 2 Se and 4 S, Sc shares edges with 6 Ca, 4 Cu and 2 Sc, and corners with 4 Ca and 2 Sc (Sc–Se–Sc 130°).", "The formation energy is relative to fcc Ca, fcc Cu, hcp Sc (ferromagnetic in r²SCAN, unlike the real metal; the moments lower that metal by about 40 meV per Sc atom), trigonal Se and orthorhombic S₈.", "No moments survive from a start with parallel spins.", "The band gap is indirect, from Γ to the zone-boundary point k = (0, 1, 0). The least direct gap lies at the zone-boundary point k = (0, 1, 0). Here k is in the reciprocal axes of the conventional cell."]}, "run_times": {"relaxation_and_ground_state": ["The learned potential PET-MAD, first guess at the structure, which DFT may not use (12 atoms): 9 s on 4 vCPUs (AMD EPYC).", "r²SCAN single point, 2 runs (12 atoms): 17 s (48 k-points, spin-polarised) and 19 s (160 k-points) on 4 vCPUs (AMD EPYC).", "r²SCAN relaxation (12 atoms, 48 k-points, 6 steps): 15 s on 4 vCPUs (AMD EPYC).", "r²SCAN single point with band energies (12 atoms, 48 k-points, bands at 82 k-points): 9 s on 16 vCPUs (AMD EPYC).", "r²SCAN single point with band energies (12 atoms, 48 k-points, bands at 18 k-points): 10 s on 4 vCPUs (AMD EPYC).", "Together these used 7.1 vCPU-minutes."]}}